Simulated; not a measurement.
{"formula": "HgGa2Se2", "space_group": "R-3m", "property": "surface energy and band edges", "of": {"face": "(0 0 0 1)", "termination": "half a plane of Hg, with Se at 3.06 Å beneath it as cut"}, "method": {"name": "r²SCAN+rVV10 on a slab, with HSE06 for the band edges that are marked so", "program": "dft", "known_error": "In our tests on ten faces, ionisation energies were on average 0.4 eV off in HSE06 and 0.8 in r²SCAN, and up to 1.1 and 1.7 too low (MgO), and seven faces' affinities 0.3 and 0.4 eV off on average, and up to 0.9 and 1.2; the surface energy is untested."}, "notes": ["Layers, chains or molecules can stay where the learned potential left them, with forces under the limit, so the outer atoms' moves are unsure.", "The cut leaves half of one plane on each side, and a face that ends in a whole plane can have very different values.", "The cut breaks no bond between nearest neighbours.", "The slab is bare and stoichiometric. A learned potential (PET-OMat) chose its cut and starting positions, from which r²SCAN+rVV10 relaxed it, with its middle held. A reconstruction may have been missed.", "The values leave out spin–orbit coupling.", "The remaining notes are on the crystal's structure and ground state.", "The gap in r²SCAN+rVV10 is typically 20 to 30% too narrow, by our tests."], "structure": {"cell": {"a": 3.74, "c": 32.624}, "sites": [["Hg", "3a", 0, 0, 0], ["Ga", "6c", 0, 0, 0.4628], ["Se", "6c", 0, 0, 0.2396]], "relaxed_in": "r²SCAN+rVV10", "starting_structure": "a calculated one from the Alexandria database", "slab": {"atoms": 20, "thickness_A": 21.7, "surface_cell": {"a": 3.74, "b": 6.48, "gamma": 90.0}}}, "values": {"surface_energy_J_per_m2": 0.28, "cleavage_energy_meV_per_A2": 35.2, "ionisation_energy_eV": 5.56, "electron_affinity_eV": 4.11, "ionisation_energy_hse06_eV": 5.71, "electron_affinity_hse06_eV": 3.92, "gap_at_face_eV": 1.45, "tensile_surface_stress_averaged_over_directions_N_per_m": -0.2, "outer_atoms_move_out_from_slab_middle_A": {"Hg": -0.03}}, "ground_state": {"method": "r²SCAN+rVV10", "program": "dft", "energy_above_hull_meV_per_atom": 49, "magnetic_order": "none"}, "notes_on_the_results": {"notes": ["Another cut of this face gives 0.16 J/m², as the mean of its two sides.", "The remaining notes are on the crystal's structure and ground state.", "The crystal's relaxation began in space group C2/m with 5 atoms in the primitive cell, and ended within 0.03 Å of the higher symmetry of space group R-3m."]}, "run_times": {"this_property": ["The learned potential PET-OMat, first guess at the structure, which DFT may not use (5 atoms): 9 s on 4 vCPUs (AMD EPYC).", "The learned potential PET-OMat, screening and relaxations of candidate slabs (at most 128 atoms, 14 faces): 7.1 min on 16 vCPUs (AMD EPYC).", "r²SCAN+rVV10 single point, 8 runs: from 7 s (5 atoms, 16 k-points, cell with vacuum) to 18 s (10 atoms, 24 k-points, cell with vacuum) on 4 vCPUs (AMD EPYC), summing to 95 s.", "r²SCAN+rVV10 single point (20 atoms, 24 k-points, cell with vacuum): 15 s on 16 vCPUs (AMD EPYC).", "r²SCAN+rVV10 relaxation in a fixed cell (5 atoms, 25 k-points, cell with vacuum, 2 steps): 11 s on 4 vCPUs (AMD EPYC).", "r²SCAN+rVV10 relaxation in a fixed cell, 2 runs (cell with vacuum): 8 s (10 atoms, 25 k-points, 2 steps) and 15 s (20 atoms, 15 k-points, 5 steps) on 16 vCPUs (AMD EPYC).", "r²SCAN+rVV10 single point with band energies, 2 runs (cell with vacuum): 11 s (10 atoms, 36 k-points, bands at 34 k-points) and 23 s (20 atoms, 24 k-points, bands at 26 k-points) on 16 vCPUs (AMD EPYC).", "r²SCAN+rVV10 single point with band energies, 2 runs (5 atoms, bands at 1 k-point): 7 s (60 k-points) and 9 s (120 k-points) on 4 vCPUs (AMD EPYC).", "HSE06 single point with band energies (5 atoms, 120 k-points, bands at 2 k-points): 38 s on 16 vCPUs (Intel Xeon).", "HSE06 single point, 2 runs (cell with vacuum): 12 s (5 atoms, 16 k-points) and 18 s (10 atoms, 8 k-points) on 16 vCPUs (AMD EPYC).", "r²SCAN+rVV10 relaxation in a fixed cell (10 atoms, 15 k-points, cell with vacuum, 5 steps): 7 s on 16 vCPUs (AMD EPYC).", "Together these used 2.7 vCPU-hours.", "These runs were for 2 cuts of its faces together."]}}